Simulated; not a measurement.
{"formula": "Ti6CrGa5", "space_group": "Immm", "property": "magnetocrystalline anisotropy and orbital moments", "method": {"name": "r²SCAN with spin–orbit coupling, in the projected form, by second variation, summed by tetrahedra", "program": "dft", "known_error": "On 20 ferromagnetic metals in our tests, given their measured structures and orders, it had the measured easy direction for 16 and the anisotropy constant within a factor of two for 10, but another order can reverse its sign. r²SCAN has no unique form for spins that can tilt. On 60 random magnets with small cells, in the DFT code but with smearing, older PAW data and coarser k-meshes, the spin–orbit part in its multicollinear form, which we trust less, differed from the projected form's by a median of 21%, and had the other sign for 6. In the projected form, second variation came within 10% of self-consistent runs for 56 of the 58 of those that had both."}, "notes": ["The anisotropy is for 0 K, and includes the dipolar energy. We haven't tested the orbital moments against measurements.", "An element's sites are numbered as they come in the structure.", "The remaining notes are on the crystal's structure and ground state.", "r²SCAN puts the magnetic metals Cr, Fe and Co too low in energy beside many of their compounds, so one that has been made can seem unstable, most of all where that element is among its competing phases.", "r²SCAN can give a metal moments that are too large, or that the real one lacks, and can choose the wrong order."], "caution": "The crystal's structure or ground state is in some doubt; see the notes after the results.", "values": {"anisotropy_constant_MJ_per_m3": 0.015, "anisotropy_energy_meV_per_magnetic_atom": 0.018, "easy_axis": "c", "hard_axis": "a", "direction_is_clear_of_the_k_point_error": true, "spin_magnetisation_T": 0.11, "orbital_moments_μB": {"spins along c": {"Ti1": -0.01, "Ti2": -0.012, "Cr": -0.013}, "spins along b": {"Ti1": -0.011, "Ti2": -0.013, "Cr": -0.017}}}, "structure": {"cell": {"a": 3.961, "b": 7.871, "c": 12.009}, "sites": [["Ti", "4g", 0, 0.2453, 0], ["Ti", "8l", 0, 0.253, 0.334], ["Cr", "2b", 0, 0.5, 0.5], ["Ga", "2c", 0.5, 0.5, 0], ["Ga", "4i", 0, 0, 0.1618], ["Ga", "4j", 0.5, 0, 0.3349]], "relaxed_in": "r²SCAN", "starting_structure": "a calculated one from the Alexandria database"}, "ground_state": {"method": "r²SCAN", "program": "dft", "energy_above_hull_meV_per_atom": 51, "magnetic_order": "ferrimagnetic", "kind_of_order_is_decided_in_this_method": false}, "notes_on_the_results": {"notes": ["Spin–orbit coupling is added to the collinear state by second variation. In r²SCAN the spin moments within atomic spheres are Ti1 0.64, Ti2 0.68, Cr −2.79, Ga1 −0.04, Ga3 −0.04 μB. The magnetic atoms are taken to be those of Cr.", "The easiest direction is c. Spins along b cost 0.0175 meV per magnetic atom more, and along a, the hardest, 0.0282. The barrier between the first two is K = 0.0150 MJ/m³, to within about 0.0038 from the k-points and how they are summed.", "In meV per magnetic atom, the energy along b less that along c is made of −0.048 from spin–orbit coupling in second variation with smearing, +0.009 from removing the smearing and +0.057 from the dipolar fields between the atoms (without a sample's shape). Half the change in each element's spin–orbit energy is Ti +0.011, Cr −0.074, Ga +0.015. That splits what two elements cause together equally between them, and would add up to the first part if second order were exact.", "Orbital moments are means over a site's atoms, projected on orthogonalised (Löwdin) atomic orbitals, in second variation, and positive where parallel to the atom's spin.", "The anisotropy field 2|K|/M would be 0.332 T and the hardness 1.21, but no field, magnetic hardness or energy product is given as a value where μ₀M is under 0.2 T.", "The dipolar part is summed over the spin density of the run without spin–orbit coupling. It leaves out each atom's field on itself, taking an atom to be all the points that lie nearest to it. With touching spheres as the atoms, it would be +0.059 meV per magnetic atom, in place of +0.057.", "In its projected form, r²SCAN sees the spin density only along the direction that is being tested, so a tilt of the spins away from that direction has no exchange field.", "The finest k-mesh has 1,800 points. The directions' energies are summed on it by tetrahedra, which have no smearing but converge more slowly with the k-mesh. The density, the spin and orbital moments and the elements' shares have a Gaussian smearing of 0.1 eV. The PAW data and the cutoff, of 528 eV, are the defaults of the DFT code.", "The remaining notes are on the crystal's structure and ground state.", "The magnetic order is undecided, since the lowest states are too close to rank with confidence."]}, "run_times": {"this_property": ["r²SCAN single point (12 atoms, 225 k-points, spin-polarised): 99 s on 4 vCPUs (Intel Xeon).", "NumPy and SciPy, dipolar sum over the spin density: 17 s on 4 vCPUs (Intel Xeon).", "r²SCAN single point with force-theorem magnetic anisotropy, continued from the converged state (12 atoms, 225 k-points, 1,800-point k-mesh for the non-self-consistent bands, spin-polarised): 14 min on 4 vCPUs (Intel Xeon).", "Together these used 63 vCPU-minutes."]}}